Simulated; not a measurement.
{"formula": "Ca2SnBi2", "space_group": "P6_3/mmc", "property": "Bader charges", "method": {"name": "r²SCAN+rVV10, with Bader's analysis of the density", "program": "our DFT code", "known_error": "In our tests on over 100 crystals, our DFT code's and VASP's mean charges of an element differed by 0.01 e in the median, and by about 0.3 e at most, in perchlorates, where our DFT code's match a calculation with all the electrons."}, "notes": ["Sites are numbered by element in the order of the structure's list, and are given only where an element's atoms differ by 0.05 e or more.", "A Bader charge is not an oxidation state: in a salt it's usually smaller, and in an alloy it also counts how the atoms share the space.", "Our own script averages the atoms' charges, and gives any maximum of the density on a bond between two like atoms of a non-metal or metalloid to those atoms.", "Electrons between the atoms, as in an electride, count as an atom's unless the density has a maximum there.", "The values leave out spin–orbit coupling."], "structure": {"cell": {"a": 5.163, "c": 13.856}, "sites": [["Ca", "4f", "1/3", "2/3", 0.6], ["Sn", "2b", 0, 0, 0.25], ["Bi", "2a", 0, 0, 0], ["Bi", "2c", "1/3", "2/3", 0.25]], "relaxed_in": "r²SCAN+rVV10", "starting_structure": "a calculated one from the Alexandria database"}, "values": {"mean_charges_e": {"Ca": 1.4, "Sn": -0.33, "Bi": -1.23}, "charges_of_unlike_sites_e": {"Bi1": -1.62, "Bi2": -0.85}, "mean_basin_volumes_Å3": {"Ca": 16.6, "Sn": 32.1, "Bi": 47.3}}, "ground_state": {"method": "r²SCAN+rVV10", "program": "our DFT code", "energy_above_hull_meV_per_atom": 104, "magnetic_order": "none"}, "notes_on_the_results": {"notes": ["The remaining notes are on the crystal's structure and ground state.", "Spin–orbit coupling takes the ground state's density of states at the Fermi level from 0.19 to 0.14 per eV per atom."]}, "run_times": {"this_property": ["Our DFT code, r²SCAN+rVV10 single point with Bader charges (10 atoms, 400 k-points): 27 s on 4 vCPUs (AMD EPYC)."]}}